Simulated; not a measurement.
{"formula": "SnSbAs", "space_group": "Imm2", "property": "electric field gradients and quadrupole couplings", "method": {"name": "r²SCAN+rVV10", "program": "dft", "known_error": "In our tests on 74 crystals, 83 quadrupole couplings of various elements lay typically 10% from the measured ones, and within 25% four times in five, though small ones can be far off."}, "notes": ["The gradients are for atoms at rest. Vzz is the tensor's principal value of largest size. A coupling is the size of eQVzz/h, for the isotope's tabulated quadrupole moment Q (Stone, IAEA, INDC(NDS)-0833, 2021). A site's number counts its element's sites in the structure's order.", "Spin–orbit coupling is left out, which can move the gradients at and beside Sn and Sb. In our tests it moved some heavy elements' by next to nothing, and Bi's in Bi₂Se₃ by over half."], "caution": "Some of these results are doubtful; see the notes after them.", "values": {"sites": {"Sn": {"Vzz_1e21_V_per_m2": -2.77, "asymmetry": 0.3}, "Sb1": {"Vzz_1e21_V_per_m2": -8.01, "asymmetry": 0.39, "isotope": "121Sb", "quadrupole_coupling_size_MHz": 105, "highest_NQR_line_MHz": 30.7}, "Sb2": {"Vzz_1e21_V_per_m2": 5.94, "asymmetry": 0.59, "isotope": "121Sb", "quadrupole_coupling_size_MHz": 77.9, "highest_NQR_line_MHz": 22.1}, "As": {"Vzz_1e21_V_per_m2": -7.86, "asymmetry": 0.22, "Vzz_axis": "along c (towards a neighbouring Sn)", "isotope": "75As", "quadrupole_coupling_size_MHz": 59.1, "highest_NQR_line_MHz": 29.8}}}, "structure": {"cell": {"a": 4.102, "b": 12.245, "c": 6.288}, "sites": [["Sn", "4d", 0, 0.3226, 0], ["Sb", "2a", 0, 0, 0.0316], ["Sb", "2a", 0, 0, 0.5775], ["As", "4d", 0, 0.3327, 0.5702]], "relaxed_in": "r²SCAN+rVV10", "starting_structure": "a calculated one from the Alexandria database"}, "ground_state": {"method": "r²SCAN+rVV10", "program": "dft", "energy_above_hull_meV_per_atom": 44, "magnetic_order": "none"}, "notes_on_the_results": {"notes": ["By Löwdin's projections, As's p orbital along the axis of Vzz holds 1.24 electrons, and the two across it 1.15 each on average. These counts move charge from anions to cations, so they compare only between sites with like neighbours, and to about 0.03 electron. In our tests an imbalance of under 0.2 electron followed the gradient poorly.", "At Sn, Sb1 and Sb2, a coarser mesh of k-points may change the gradient by up to a quarter, or by 0.04 × 10²¹ V/m² where it is small."]}, "run_times": {"this_property": ["r²SCAN+rVV10 single point with electric field gradients, 2 runs (6 atoms): 15 s (1,280 k-points) and 28 s (2,560 k-points) on 16 vCPUs (AMD EPYC).", "r²SCAN+rVV10 single point (6 atoms, 540 k-points): 44 s on 4 vCPUs (AMD EPYC).", "Together these used 14 vCPU-minutes."]}}